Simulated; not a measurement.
{"subject": "A step of wet etching: the Si–Si bond of Si(OSiH₃)₂(SiH₃)–SiH₃, attacked in water by F⁻, with 3 further water molecules", "context": "The cluster is a free molecule that stands for one site of silicon under its native oxide, with no lattice to hold it. The etchant is met in ammonium fluoride and buffered HF. Clusters and etchants are crossed systematically, so this needn't be a workable etch, and one step's rate isn't a film's etch rate.", "cluster_smiles": "[SiH3]O[Si:1]([SiH3])(O[SiH3])[SiH3:2]", "etchant_smiles": "[F-:3]", "numbered_atoms": "1 is the centre, 2 leaves it, and 3 or an atom like it attacks. Protons on N, O, S and halogens are free to move, so the names are of the starting forms.", "total_charge": -1, "method": {"search": "A learned potential (OrbMol-v2), with a correction for the solvent that we fitted to DFT, searched at random for the complexes, intermediates and saddles, with protons passing directly or by way of the other molecules. It kept only paths on which the named etchant breaks the named bond, though a water may bind the centre too, and which leave the cluster's other bonds whole. So an attack by another of the molecules, on another bond or on a capping group may be faster. Most of that search ran on a quicker network that we taught to copy the potential, which then refined the lowest. All structures are closed shells, so no path by way of radicals, or of the solid's own electrons and holes, was searched.", "structures_and_vibrations": "B3LYP-D4 in PySCF, in a C-PCM continuum of water with SMD's radii (but at least 2 Å for metals), then converged the lowest candidates, followed each saddle downhill to both its ends by relaxations in short steps, and gave the vibrations, by differences of its forces. Its basis is def2-SVP on H to F, and def2-TZVP on heavier atoms without the main groups' f functions, with diffuse functions on N, chalcogens and halogens. Every structure, vibration and energy here is from DFT or beyond. ", "energies": "Final energies are single points by PySCF, in the def2-TZVPD basis with density fitting, in SMD's continuum of water at 25 °C, with SMD18's radii for Br and I and at least 2 Å for each metal. Elements past Kr have def2's scalar-relativistic core potentials, and there is no other relativity, no spin–orbit coupling and no counterpoise correction. The second continuum is C-PCM, with 1.2 times the van der Waals radii (1.32 Å for H, and at least 2.4 Å for metals) and no surface tensions. The values in a vacuum are on the same structures. There most ions with two or more negative charges don't bind their last electrons, which only the basis holds in. CCSD(T) is a composite estimate of its basis limit in a vacuum, with ωB97M-V's solvation energy added: Hartree–Fock in quadruple zeta, MP2's correlation extrapolated from triple and quadruple zeta (both by PySCF), and Psi4's DLPNO-CCSD(T) less its local MP2 in triple zeta, with its normal cut-offs, but for a tight one on pairs and looser ones on triples. The bases are jun-cc-pV(n+d)Z for H, B to F and Al to Cl, cc-pwCVnZ for the d block, and aug-cc-pwCVnZ less its highest diffuse shell for the heavier p block, with core potentials from Cu on. The d block's outer cores and the heavier p block's d shells are correlated, and other cores are frozen. On 14 small reactions of ours, the local approximation was 0.014 eV (0.6% of their mean size) from canonical CCSD(T) on average, and at most 0.04 eV (3%), and bound every complex a little too weakly.", "charges_and_bond_orders": "Charges, Wiberg's bond orders (both in intrinsic atomic orbitals) and frontier levels are ωB97M-V's in SMD. Atoms are numbered by their lines in that point's own structure, and angles are in degrees.", "free_energies": "A free energy adds to each method's energy the zero-point and thermal terms of a rigid rotor and harmonic oscillator, with Grimme's free-rotor entropy for soft modes, at 1 mol/L. Each state is the lowest arrangement that was found for it, with no symmetry number or entropy of conformers, so values are for one bond. Changes of conformer and of hydrogen bonds, the moves of protons away from an intermediate's centre or within the reactants' and products' complexes, and a metal's uptake of water are all taken to be fast.", "barriers_and_rates": "The barrier is the largest rise in free energy along the path, from the separate reactants, their complex, or any intermediate that is reached before that rise's top. B3LYP-D4, with estimated thermal terms, judges which minima off the path are so reached. But where such a minimum seemed deep enough to raise the barrier, and its way in lay within about 30 kJ/mol of that top, ωB97M-V at 25 °C settles it for all methods. Every method's barrier is along the path that is lowest by ωB97M-V, which needn't be its own lowest. Rates are Eyring's, with no tunnelling or recrossing. The continuum is that of pure water at 25 °C at every temperature, which is a rough stand-in for a hot or concentrated bath, and its own entropy is counted in the energy. Bringing molecules together costs a gas's entropy here, so a barrier from the separate reactants probably grows too fast with temperature, by roughly 15 kJ/mol in 100 K, and these rates give no reliable activation energy."}, "known_errors": "These calculations missed their check against measurements, in every method. On 31 measured rates of molecules in water, ωB97M-V's barriers are 13 kJ/mol (17%) off on average, which is over a hundredfold in rate. It orders 49 of 53 clearly different pairs of molecules' rates rightly, but its differences are about as far off as the measured ones are large. Against 19 etch rates of Si, Ge and their compounds, each taken as one site's barrier, it's 27 kJ/mol (30%) off, and orders only 16 of 21 clear pairs rightly, so it doesn't predict selectivities. Its 22 activation energies are 30 kJ/mol (51%) too low on average. No molecule tested an oxidation, fluoride's attack on Si, or any bond of Si or Ge but Si–O, and nothing tested HfO₂, ZrO₂, a low-k film or any III–V compound but AlN. For Si–Si and Si–H bonds, ωB97M-V's barriers are 4 kJ/mol (5%) off on average against five etch rates of silicon, in baths with no oxidant. In our own tests, three new searches in place of the one, with an earlier and less thorough way of following them up, moved 102 barriers by 4 kJ/mol (6%) on average, 13 of them by over 10, and by at most 26. Converging and vibrating the structures again in a triple-zeta basis on every atom moved 21 smaller cases' barriers by 1.2 kJ/mol (1.4%) on average, and by at most 4. The forces leave out the grid's response. Adding it, on a finer grid, moved 34 structures' free energies by 0.3 kJ/mol on average (0.4% of a typical barrier), and by at most 3.", "separate_reactants": {"about": "The zero of every level is the cluster alone at 1 mol/L, and the etchant together with its waters at 1 mol/L, each in the continuum.", "cluster": {"centre": "Si3", "centre's_charge": 1.06, "centre's_neighbours": [{"atoms": "Si3–Si5", "group": "SiH₃, which leaves", "length_ang": 2.352, "bond_order": 0.93, "charge": 0.34}, {"atoms": "Si3–O2", "group": "O(Si)", "length_ang": 1.648, "bond_order": 0.73, "charge": -1.01, "hydrogen_bonds_accepted": 0, "angle_from_the_leaving_atom": 110}, {"atoms": "Si3–Si4", "group": "SiH₃", "length_ang": 2.352, "bond_order": 0.93, "charge": 0.34, "angle_from_the_leaving_atom": 115}, {"atoms": "Si3–O6", "group": "O(Si)", "length_ang": 1.649, "bond_order": 0.73, "charge": -1.01, "hydrogen_bonds_accepted": 0, "angle_from_the_leaving_atom": 107}], "highest_filled_eV": -9.104, "lowest_empty_eV": 0.824}, "etchant_with_its_waters": {"molecules": "F⁻ + 3 H₂O", "highest_filled_eV": -11.043, "imaginary_modes_counted_as_real_per_cm": ["44i"]}}, "mechanism": "associative: the centre takes a new group, and the bond breaks afterwards", "lowest_path_found": [{"point": "held point 1", "what": "No clearly lower saddle was found for this part, in which Si3–F8 forms. So B3LYP-D4 held that bond at a series of lengths, and relaxed each structure from its neighbour, starting from an arrangement that the learned potential had searched for. This is that scan's highest point.", "scan's_lengths_ang": [1.87, 1.88, 2.03, 2.19, 2.35, 2.51], "scan's_B3LYP-D4_energies_above_a_minimum_with_the_bond_whole_kJ_per_mol": [5.9, 5.3, 2.6, 1.5, 0.6, 0.8], "free_energy_at_25_C_kJ_per_mol": {"ωB97M-V": 19.4, "PBE0-D3(BJ)": 31.2, "r²SCAN-D4": 21.3, "LC-ωPBE-D3(BJ)": 32.1, "ωB97M-V in C-PCM": 20.1}, "energy_without_thermal_terms_by_ωB97M-V_kJ_per_mol": -55.0, "note": "By ωB97M-V, with the thermal terms, it lies under a neighbouring minimum, and so is no barrier from that side.", "centre": "Si3", "centre's_charge": 1.12, "centre's_neighbours": [{"atoms": "Si3–Si7", "group": "SiH₃, which leaves", "length_ang": 2.353, "bond_order": 0.91, "charge": 0.32}, {"atoms": "Si3–O2", "group": "O(Si)", "length_ang": 1.687, "bond_order": 0.67, "charge": -1.0, "hydrogen_bonds_accepted": 0, "angle_from_the_leaving_atom": 119}, {"atoms": "Si3–Si4", "group": "SiH₃", "length_ang": 2.358, "bond_order": 0.9, "charge": 0.3, "angle_from_the_leaving_atom": 123}, {"atoms": "Si3–O5", "group": "O(Si)", "length_ang": 1.759, "bond_order": 0.55, "charge": -1.05, "hydrogen_bonds_accepted": 0, "angle_from_the_leaving_atom": 94}, {"atoms": "Si3–F8", "group": "F", "length_ang": 1.866, "bond_order": 0.33, "charge": -0.61, "hydrogen_bonds_accepted": 2, "angle_from_the_leaving_atom": 84}]}, {"point": "intermediate 1", "what": "an adduct", "molecules": "Si₅H₁₂O₂F⁻ + 3 H₂O", "free_energy_at_25_C_kJ_per_mol": {"ωB97M-V": 25.1, "PBE0-D3(BJ)": 36.0, "r²SCAN-D4": 27.3, "LC-ωPBE-D3(BJ)": 36.6, "ωB97M-V in C-PCM": 23.4}, "energy_without_thermal_terms_by_ωB97M-V_kJ_per_mol": -56.4, "centre": "Si3", "centre's_charge": 1.1, "centre's_neighbours": [{"atoms": "Si3–Si7", "group": "SiH₃, which leaves", "length_ang": 2.353, "bond_order": 0.91, "charge": 0.31}, {"atoms": "Si3–O2", "group": "O(Si)", "length_ang": 1.702, "bond_order": 0.65, "charge": -0.98, "hydrogen_bonds_accepted": 1, "angle_from_the_leaving_atom": 117}, {"atoms": "Si3–Si4", "group": "SiH₃", "length_ang": 2.352, "bond_order": 0.92, "charge": 0.32, "angle_from_the_leaving_atom": 123}, {"atoms": "Si3–O5", "group": "O(Si)", "length_ang": 1.775, "bond_order": 0.53, "charge": -1.04, "hydrogen_bonds_accepted": 0, "angle_from_the_leaving_atom": 91}, {"atoms": "Si3–F8", "group": "F", "length_ang": 1.852, "bond_order": 0.36, "charge": -0.64, "hydrogen_bonds_accepted": 1, "angle_from_the_leaving_atom": 89}]}, {"point": "saddle 1", "what": "Between the two ends of its descents, Si3–Si7 breaks.", "unstable_mode_per_cm": "59i", "that_mode_mostly_changes": ["Si3–Si7"], "free_energy_at_25_C_kJ_per_mol": {"ωB97M-V": 46.4, "PBE0-D3(BJ)": 56.1, "r²SCAN-D4": 52.3, "LC-ωPBE-D3(BJ)": 68.1, "ωB97M-V in C-PCM": 45.1}, "energy_without_thermal_terms_by_ωB97M-V_kJ_per_mol": -26.7, "centre": "Si3", "centre's_charge": 1.46, "centre's_neighbours": [{"atoms": "Si3–Si7", "group": "SiH₃, which leaves", "length_ang": 3.138, "bond_order": 0.26, "charge": -0.2}, {"atoms": "Si3–O2", "group": "O(Si)", "length_ang": 1.655, "bond_order": 0.7, "charge": -1.0, "hydrogen_bonds_accepted": 1, "angle_from_the_leaving_atom": 85}, {"atoms": "Si3–Si4", "group": "SiH₃", "length_ang": 2.317, "bond_order": 0.93, "charge": 0.31, "angle_from_the_leaving_atom": 75}, {"atoms": "Si3–O5", "group": "O(Si)", "length_ang": 1.64, "bond_order": 0.73, "charge": -1.0, "hydrogen_bonds_accepted": 0, "angle_from_the_leaving_atom": 87}, {"atoms": "Si3–F8", "group": "F", "length_ang": 1.674, "bond_order": 0.52, "charge": -0.61, "hydrogen_bonds_accepted": 1, "angle_from_the_leaving_atom": 175}]}, {"point": "intermediate 2", "what": "an intermediate with the bond broken and a new group on the centre", "molecules": "Si₄H₉O₂F + SiH₃⁻ + 3 H₂O", "free_energy_at_25_C_kJ_per_mol": {"ωB97M-V": 38.9, "PBE0-D3(BJ)": 52.4, "r²SCAN-D4": 46.7, "LC-ωPBE-D3(BJ)": 64.5, "ωB97M-V in C-PCM": 39.1}, "energy_without_thermal_terms_by_ωB97M-V_kJ_per_mol": -33.6, "centre": "Si3", "centre's_charge": 1.56, "centre's_neighbours": [{"atoms": "Si3–Si7", "group": "SiH₃, which leaves", "length_ang": 4.072, "bond_order": 0, "charge": -0.27}, {"atoms": "Si3–O2", "group": "O(Si)", "length_ang": 1.634, "bond_order": 0.73, "charge": -1.0, "hydrogen_bonds_accepted": 1, "angle_from_the_leaving_atom": 71}, {"atoms": "Si3–Si4", "group": "SiH₃", "length_ang": 2.337, "bond_order": 0.91, "charge": 0.33, "angle_from_the_leaving_atom": 69}, {"atoms": "Si3–O5", "group": "O(Si)", "length_ang": 1.621, "bond_order": 0.76, "charge": -1.0, "hydrogen_bonds_accepted": 0, "angle_from_the_leaving_atom": 85}, {"atoms": "Si3–F8", "group": "F", "length_ang": 1.627, "bond_order": 0.61, "charge": -0.59, "hydrogen_bonds_accepted": 0, "angle_from_the_leaving_atom": 171}]}, {"point": "saddle 2", "what": "Between the two ends of its descents, Si3–O10 forms.", "unstable_mode_per_cm": "80i", "that_mode_mostly_changes": ["Si3–O10"], "free_energy_at_25_C_kJ_per_mol": {"ωB97M-V": 55.0, "PBE0-D3(BJ)": 70.7, "r²SCAN-D4": 57.8, "LC-ωPBE-D3(BJ)": 83.3, "ωB97M-V in C-PCM": 49.3}, "energy_without_thermal_terms_by_ωB97M-V_kJ_per_mol": -20.9, "centre": "Si3", "centre's_charge": 1.52, "centre's_neighbours": [{"atoms": "Si3–Si7", "group": "SiH₃, which leaves", "length_ang": 4.297, "bond_order": 0, "charge": -0.29}, {"atoms": "Si3–O2", "group": "O(Si)", "length_ang": 1.642, "bond_order": 0.72, "charge": -1.01, "hydrogen_bonds_accepted": 0, "angle_from_the_leaving_atom": 53}, {"atoms": "Si3–Si4", "group": "SiH₃", "length_ang": 2.33, "bond_order": 0.92, "charge": 0.35, "angle_from_the_leaving_atom": 131}, {"atoms": "Si3–O5", "group": "O(Si)", "length_ang": 1.64, "bond_order": 0.72, "charge": -1.01, "hydrogen_bonds_accepted": 0, "angle_from_the_leaving_atom": 69}, {"atoms": "Si3–F8", "group": "F", "length_ang": 1.683, "bond_order": 0.53, "charge": -0.62, "hydrogen_bonds_accepted": 0, "angle_from_the_leaving_atom": 129}, {"atoms": "Si3–O10", "group": "OH₂", "length_ang": 2.256, "bond_order": 0.22, "charge": -0.74, "hydrogen_bonds_accepted": 0, "angle_from_the_leaving_atom": 52}]}, {"point": "intermediate 3", "what": "an intermediate with the bond broken and a new group on the centre", "molecules": "Si₄H₁₁O₃F + SiH₃⁻ + 2 H₂O", "free_energy_at_25_C_kJ_per_mol": {"ωB97M-V": 52.7, "PBE0-D3(BJ)": 66.8, "r²SCAN-D4": 51.0, "LC-ωPBE-D3(BJ)": 79.0, "ωB97M-V in C-PCM": 46.5}, "energy_without_thermal_terms_by_ωB97M-V_kJ_per_mol": -23.2, "centre": "Si3", "centre's_charge": 1.52, "centre's_neighbours": [{"atoms": "Si3–Si7", "group": "SiH₃, which leaves", "length_ang": 4.219, "bond_order": 0, "charge": -0.27}, {"atoms": "Si3–O2", "group": "O(Si)", "length_ang": 1.655, "bond_order": 0.7, "charge": -1.01, "hydrogen_bonds_accepted": 0, "angle_from_the_leaving_atom": 56}, {"atoms": "Si3–Si4", "group": "SiH₃", "length_ang": 2.342, "bond_order": 0.9, "charge": 0.32, "angle_from_the_leaving_atom": 138}, {"atoms": "Si3–O5", "group": "O(Si)", "length_ang": 1.658, "bond_order": 0.69, "charge": -1.01, "hydrogen_bonds_accepted": 0, "angle_from_the_leaving_atom": 73}, {"atoms": "Si3–F8", "group": "F", "length_ang": 1.73, "bond_order": 0.47, "charge": -0.63, "hydrogen_bonds_accepted": 0, "angle_from_the_leaving_atom": 131}, {"atoms": "Si3–O10", "group": "OH₂", "length_ang": 1.959, "bond_order": 0.36, "charge": -0.71, "hydrogen_bonds_accepted": 0, "angle_from_the_leaving_atom": 49}]}, {"point": "saddle 3", "what": "Between the two ends of its descents, H26 moves from O10 to Si7.", "unstable_mode_per_cm": "762i", "that_mode_mostly_changes": ["Si7–H26", "O10–H26"], "free_energy_at_25_C_kJ_per_mol": {"ωB97M-V": 48.7, "PBE0-D3(BJ)": 62.4, "r²SCAN-D4": 43.3, "LC-ωPBE-D3(BJ)": 72.6, "ωB97M-V in C-PCM": 42.6}, "energy_without_thermal_terms_by_ωB97M-V_kJ_per_mol": -16.7, "note": "By ωB97M-V, with the thermal terms, it lies under a neighbouring minimum, and so is no barrier from that side.", "centre": "Si3", "centre's_charge": 1.53, "centre's_neighbours": [{"atoms": "Si3–Si7", "group": "SiH₃, which leaves", "length_ang": 4.118, "bond_order": 0, "charge": -0.1}, {"atoms": "Si3–O2", "group": "O(Si)", "length_ang": 1.668, "bond_order": 0.69, "charge": -1.01, "hydrogen_bonds_accepted": 0, "angle_from_the_leaving_atom": 133}, {"atoms": "Si3–Si4", "group": "SiH₃", "length_ang": 2.346, "bond_order": 0.88, "charge": 0.29, "angle_from_the_leaving_atom": 74}, {"atoms": "Si3–O5", "group": "O(Si)", "length_ang": 1.67, "bond_order": 0.68, "charge": -1.01, "hydrogen_bonds_accepted": 0, "angle_from_the_leaving_atom": 68}, {"atoms": "Si3–F8", "group": "F", "length_ang": 1.767, "bond_order": 0.44, "charge": -0.64, "hydrogen_bonds_accepted": 0, "angle_from_the_leaving_atom": 135}, {"atoms": "Si3–O10", "group": "OH₂", "length_ang": 1.851, "bond_order": 0.45, "charge": -0.77, "hydrogen_bonds_accepted": 0, "angle_from_the_leaving_atom": 45}], "other_changing_bonds": [{"atoms": "Si7–H26", "length_ang": 1.942, "bond_order": 0.44}, {"atoms": "O10–H26", "length_ang": 1.155, "bond_order": 0.48}]}, {"point": "the products' complex", "molecules": "Si₄H₁₀O₃F⁻ + SiH₄ + 2 H₂O", "free_energy_at_25_C_kJ_per_mol": {"ωB97M-V": -93.0, "PBE0-D3(BJ)": -59.5, "r²SCAN-D4": -83.4, "LC-ωPBE-D3(BJ)": -71.2, "ωB97M-V in C-PCM": -97.1}, "energy_without_thermal_terms_by_ωB97M-V_kJ_per_mol": -168.7, "centre": "Si3", "centre's_charge": 1.54, "centre's_neighbours": [{"atoms": "Si3–Si7", "group": "SiH₄, which leaves", "length_ang": 4.163, "bond_order": 0, "charge": 0.57}, {"atoms": "Si3–O2", "group": "O(Si)", "length_ang": 1.671, "bond_order": 0.67, "charge": -1.01, "hydrogen_bonds_accepted": 0}, {"atoms": "Si3–Si4", "group": "SiH₃", "length_ang": 2.353, "bond_order": 0.86, "charge": 0.26}, {"atoms": "Si3–O5", "group": "O(Si)", "length_ang": 1.765, "bond_order": 0.52, "charge": -1.02, "hydrogen_bonds_accepted": 1}, {"atoms": "Si3–F8", "group": "F", "length_ang": 1.799, "bond_order": 0.42, "charge": -0.66, "hydrogen_bonds_accepted": 0}, {"atoms": "Si3–O10", "group": "OH", "length_ang": 1.696, "bond_order": 0.68, "charge": -0.88, "hydrogen_bonds_accepted": 1}]}], "barrier": {"at_25_C_kJ_per_mol": {"ωB97M-V": 55.0, "PBE0-D3(BJ)": 70.7, "r²SCAN-D4": 57.8, "LC-ωPBE-D3(BJ)": 83.3, "ωB97M-V in C-PCM": 49.3}, "range_over_the_methods_kJ_per_mol": 34.0, "that_range_as_percent_of_ωB97M-V's_barrier": 62, "by_ωB97M-V_it_runs": "from the separate reactants to saddle 2", "its_parts_by_ωB97M-V_kJ_per_mol": {"energy_in_a_vacuum": -97.8, "the_continuum": 76.8, "zero_point_energy": 10.5, "thermal_enthalpy": -5.1, "minus_T_times_entropy": 70.5}, "the_same_rise_by_the_structures'_B3LYP-D4_kJ_per_mol": 91.3}, "rates": [{"celsius": 25, "barrier_by_ωB97M-V_kJ_per_mol": 55.0, "log10_of_the_rate_per_second_with_1_mol_per_L_of_etchant": {"ωB97M-V": 3.2, "PBE0-D3(BJ)": 0.4, "r²SCAN-D4": 2.7, "LC-ωPBE-D3(BJ)": -1.8, "ωB97M-V in C-PCM": 4.2}, "log10_of_the_dilute_rate_constant_from_the_separate_reactants_by_ωB97M-V_L_per_mol_s": 3.2}, {"celsius": 80, "barrier_by_ωB97M-V_kJ_per_mol": 67.1, "log10_of_the_rate_per_second_with_1_mol_per_L_of_etchant": {"ωB97M-V": 2.9, "PBE0-D3(BJ)": 0.6, "r²SCAN-D4": 2.5, "LC-ωPBE-D3(BJ)": -1.2, "ωB97M-V in C-PCM": 3.8}}], "no_reactants'_complex": "By ωB97M-V at 25 °C, the lowest that was found lies above both the separate reactants and a saddle or held point that leads on from it, so it's left out, and the path starts from the separate reactants.", "another_path": {"mechanism": "associative: the centre takes a new group, and the bond breaks afterwards", "points": ["held point 1", "intermediate 1", "saddle 1", "intermediate 2", {"point": "saddle 4", "what": "Between the two ends of its descents, H24 moves from O9 to Si7.", "unstable_mode_per_cm": "1339i", "that_mode_mostly_changes": ["O9–H24", "Si7–H24"], "free_energy_at_25_C_kJ_per_mol": {"ωB97M-V": 58.6, "PBE0-D3(BJ)": 66.2, "r²SCAN-D4": 51.2, "LC-ωPBE-D3(BJ)": 76.2, "ωB97M-V in C-PCM": 58.4}, "energy_without_thermal_terms_by_ωB97M-V_kJ_per_mol": 6.3, "centre": "Si3", "centre's_charge": 1.57, "centre's_neighbours": [{"atoms": "Si3–Si7", "group": "SiH₃, which leaves", "length_ang": 3.94, "bond_order": 0, "charge": 0.07}, {"atoms": "Si3–O2", "group": "O(Si)", "length_ang": 1.632, "bond_order": 0.74, "charge": -1.0, "hydrogen_bonds_accepted": 1, "angle_from_the_leaving_atom": 64}, {"atoms": "Si3–Si4", "group": "SiH₃", "length_ang": 2.342, "bond_order": 0.91, "charge": 0.34, "angle_from_the_leaving_atom": 75}, {"atoms": "Si3–O5", "group": "O(Si)", "length_ang": 1.618, "bond_order": 0.76, "charge": -1.01, "hydrogen_bonds_accepted": 0, "angle_from_the_leaving_atom": 83}, {"atoms": "Si3–F8", "group": "F", "length_ang": 1.626, "bond_order": 0.61, "charge": -0.59, "hydrogen_bonds_accepted": 0, "angle_from_the_leaving_atom": 168}], "other_changing_bonds": [{"atoms": "Si7–H24", "length_ang": 1.795, "bond_order": 0.63}, {"atoms": "O9–H24", "length_ang": 1.318, "bond_order": 0.33}]}, "the products' complex"], "barrier_at_25_C_kJ_per_mol": {"ωB97M-V": 58.6, "PBE0-D3(BJ)": 66.2, "r²SCAN-D4": 52.3, "LC-ωPBE-D3(BJ)": 76.2, "ωB97M-V in C-PCM": 58.4}}, "net_reaction": {"about": "That bond's reaction with the neutral reagent, between separate molecules in the continuum with no explicit water, each at 1 mol/L but for water, which is pure. Against eight measured equilibria, ωB97M-V's net reactions are 28 kJ/mol (109%) too favourable for the four in which HF replaces a borate's OH, and 6 (47%) off on average for the rest. Against the NBS tables (Wagman et al., J. Phys. Chem. Ref. Data 11, Suppl. 2, 1982), ωB97M-V in SMD hydrates a lone HF 14 kJ/mol (43%) too weakly, and a water 4 kJ/mol (16%) too strongly, which by itself makes the side with HF too high.", "smiles": "F + [SiH3]O[Si]([SiH3])([SiH3])O[SiH3] >> F[Si]([SiH3])(O[SiH3])O[SiH3] + [SiH4]", "free_energy_at_25_C_kJ_per_mol": {"ωB97M-V": -164.1, "PBE0-D3(BJ)": -139.7, "r²SCAN-D4": -159.4, "LC-ωPBE-D3(BJ)": -147.2, "CCSD(T)": -158.7, "ωB97M-V in C-PCM": -165.4}, "energy_without_thermal_terms_by_ωB97M-V_kJ_per_mol": -157.4}, "starts_in_the_search": 8964, "doubts": ["Some of these results are doubtful; see the notes after them."], "series": ["Si–SiH₃, with SiH₃ or OSiH₃ on the centre, in which what changes is the number of OSiH₃ groups on the centre", "Si(OSiH₃)₂(SiH₃)–SiH₃ with each etchant"], "structures_ang": {"the separate cluster": ["Si -1.706 1.631 1.574", "O -1.235 0.445 0.529", "Si -0.069 -0.113 -0.492", "Si -0.745 -2.263 -1.166", "Si 0.263 1.429 -2.237", "O 1.358 -0.213 0.325", "Si 2.158 -0.848 1.620", "H -3.151 1.456 1.841", "H -0.941 1.516 2.838", "H -1.461 2.963 0.967", "H 0.276 -2.874 -2.057", "H -2.034 -2.189 -1.905", "H -0.927 -3.140 0.023", "H 0.695 2.743 -1.688", "H -0.995 1.623 -3.004", "H 1.313 0.931 -3.165", "H 1.735 -0.152 2.859", "H 1.857 -2.296 1.738", "H 3.609 -0.651 1.402"], "held point 1": ["Si -1.311 -0.802 1.624", "O -0.119 -1.373 0.655", "Si 0.849 -0.797 -0.602", "Si 2.613 0.638 0.021", "O 1.826 -2.259 -0.653", "Si 2.247 -3.319 0.514", "Si 0.084 -1.018 -2.816", "F -0.187 0.755 -0.608", "O -0.396 3.044 0.838", "O -2.714 1.535 -1.500", "O -3.145 2.979 0.903", "H -0.890 0.416 2.360", "H -2.550 -0.502 0.866", "H -1.613 -1.867 2.614", "H 3.914 -0.054 0.252", "H 2.864 1.679 -1.019", "H 2.296 1.381 1.277", "H 2.647 -2.635 1.775", "H 1.150 -4.270 0.843", "H 3.407 -4.116 0.035", "H -1.405 -1.125 -2.850", "H 0.429 0.180 -3.637", "H 0.614 -2.205 -3.548", "H 0.049 2.901 1.687", "H -0.254 2.208 0.340", "H -1.831 1.195 -1.256", "H -2.987 2.040 -0.704", "H -2.162 3.033 0.994", "H -3.424 2.359 1.593"], "intermediate 1": ["Si -2.188 -0.781 0.960", "O -0.635 -0.785 0.407", "Si 0.069 -0.214 -1.033", "Si 1.867 1.299 -0.919", "O 1.230 -1.555 -1.093", "Si 1.243 -3.022 -0.378", "Si -0.901 -0.930 -3.054", "F -1.127 1.201 -0.988", "O 0.862 2.453 2.632", "O 1.027 -0.329 2.684", "O -1.146 3.099 0.882", "H -2.537 0.495 1.629", "H -3.139 -1.026 -0.152", "H -2.300 -1.879 1.950", "H 2.650 1.224 -2.189", "H 1.513 2.734 -0.729", "H 2.815 0.931 0.171", "H 1.577 -2.950 1.069", "H -0.059 -3.731 -0.508", "H 2.283 -3.856 -1.040", "H -1.236 -2.383 -2.985", "H -2.137 -0.221 -3.495", "H 0.085 -0.790 -4.168", "H 1.670 2.850 2.272", "H 0.149 2.703 1.992", "H 0.535 -0.595 1.884", "H 0.985 0.655 2.668", "H -1.991 3.004 1.347", "H -1.164 2.401 0.185"], "saddle 1": ["Si -1.826 -1.336 -1.304", "O -0.358 -0.642 -0.959", "Si 0.616 -0.513 0.373", "Si 0.822 1.514 1.478", "O 0.809 -1.925 1.186", "Si 0.150 -2.817 2.407", "Si -2.073 -0.158 1.953", "F 2.077 -0.549 -0.442", "O 1.089 3.573 -1.764", "O 0.391 1.205 -3.043", "O 2.797 -0.196 -3.203", "H -2.939 -0.413 -0.991", "H -1.811 -1.597 -2.763", "H -1.988 -2.609 -0.571", "H 0.790 1.272 2.943", "H -0.293 2.420 1.106", "H 2.099 2.230 1.172", "H -1.180 -3.345 2.033", "H 1.079 -3.953 2.624", "H 0.050 -2.033 3.660", "H -3.207 -1.170 1.970", "H -2.865 1.062 1.517", "H -2.003 0.131 3.443", "H 1.979 0.347 -3.279", "H 2.767 -0.483 -2.274", "H 0.419 3.866 -1.127", "H 0.619 2.040 -2.574", "H 1.898 3.478 -1.236", "H 0.095 0.600 -2.336"], "intermediate 2": ["Si -0.982 1.394 1.892", "O 0.296 0.396 1.523", "Si 0.702 -1.178 1.346", "Si 1.691 -1.665 -0.714", "O -0.538 -2.134 1.766", "Si -1.922 -2.959 1.400", "Si -1.708 -0.076 -1.746", "F 1.816 -1.441 2.502", "O 2.801 1.766 0.756", "O -0.364 2.978 -1.881", "O 2.301 2.353 -1.911", "H -2.255 0.762 1.485", "H -0.773 2.672 1.181", "H -0.985 1.629 3.356", "H 3.149 -1.885 -0.519", "H 1.093 -2.911 -1.255", "H 1.495 -0.551 -1.669", "H -2.155 -3.915 2.509", "H -1.756 -3.699 0.130", "H -3.059 -2.019 1.305", "H -1.432 -0.987 -2.944", "H -1.125 -1.023 -0.699", "H -3.166 -0.492 -1.546", "H 1.949 1.429 1.081", "H 2.632 1.975 -0.193", "H -0.829 2.084 -1.821", "H -0.568 3.410 -1.037", "H 1.335 2.581 -1.920", "H 2.354 1.504 -2.377"], "saddle 2": ["Si -1.576 -2.663 1.403", "O -0.347 -1.812 0.711", "Si 0.174 -1.379 -0.784", "Si 2.254 -2.133 -1.514", "O -0.438 0.034 -1.350", "Si -1.872 0.745 -1.726", "Si -0.889 1.271 2.428", "F -0.804 -2.423 -1.670", "O 2.430 2.019 -1.110", "O 1.520 -0.036 0.429", "O 0.529 3.427 0.235", "H -1.429 -2.560 2.872", "H -1.499 -4.090 1.004", "H -2.891 -2.117 0.992", "H 2.947 -2.819 -0.391", "H 2.130 -3.100 -2.637", "H 3.104 -1.002 -1.965", "H -2.986 0.096 -0.996", "H -2.113 0.633 -3.186", "H -1.800 2.178 -1.356", "H -0.664 0.230 3.518", "H -2.198 0.711 1.885", "H -1.491 2.354 3.320", "H 0.218 2.720 0.869", "H 1.785 2.634 -0.674", "H 0.910 0.468 1.035", "H 1.928 0.670 -0.136", "H 3.306 2.358 -0.872", "H -0.239 3.586 -0.337"], "intermediate 3": ["Si -1.575 -2.587 1.450", "O -0.293 -1.718 0.900", "Si 0.247 -1.165 -0.564", "Si 2.151 -2.047 -1.604", "O -0.510 0.184 -1.161", "Si -1.806 0.506 -2.120", "Si -0.657 1.312 2.730", "F -0.748 -2.256 -1.466", "O 2.369 1.985 -1.002", "O 1.390 0.028 0.488", "O 0.332 3.365 0.162", "H -1.550 -2.533 2.929", "H -1.480 -4.005 1.019", "H -2.854 -2.018 0.960", "H 2.335 -3.461 -1.171", "H 1.965 -2.059 -3.081", "H 3.415 -1.319 -1.312", "H -3.044 -0.096 -1.568", "H -1.593 0.004 -3.500", "H -1.960 1.980 -2.159", "H -0.293 0.337 3.842", "H -2.053 0.778 2.436", "H -1.060 2.486 3.614", "H 0.127 2.699 0.872", "H 1.682 2.608 -0.651", "H 0.840 0.556 1.161", "H 1.854 0.725 -0.067", "H 3.220 2.356 -0.725", "H -0.451 3.354 -0.413"], "saddle 3": ["Si 1.104 -2.869 -2.363", "O 1.025 -1.908 -1.029", "Si -0.229 -1.194 -0.192", "Si -1.345 -2.234 1.591", "O -0.677 0.321 -0.732", "Si -1.852 0.875 -1.739", "Si -0.362 1.584 2.845", "F -1.422 -1.963 -1.245", "O 1.027 3.330 -0.140", "O 1.014 -0.439 0.953", "O 2.748 1.195 -0.324", "H 0.420 -4.167 -2.143", "H 2.542 -3.128 -2.620", "H 0.521 -2.204 -3.554", "H -2.731 -1.695 1.697", "H -1.478 -3.698 1.332", "H -0.711 -2.082 2.929", "H -1.648 0.410 -3.134", "H -1.776 2.356 -1.720", "H -3.203 0.464 -1.282", "H 0.085 1.951 4.246", "H -1.847 1.395 3.087", "H -0.407 2.986 2.243", "H 2.821 0.947 -1.259", "H 1.453 4.191 -0.005", "H 0.537 0.288 1.713", "H 1.701 0.111 0.481", "H 0.517 3.177 0.678", "H 2.174 2.000 -0.315"], "the products' complex": ["Si -1.174 2.239 -1.656", "O -0.587 1.201 -0.533", "Si 0.941 0.769 -0.013", "Si 2.371 -0.448 -1.433", "O 0.290 -0.638 0.831", "Si 1.002 -1.716 1.834", "Si -1.416 -2.161 -1.800", "F 1.631 2.207 -0.845", "O -0.706 1.734 3.244", "O 1.459 1.432 1.459", "O -2.244 -0.181 1.796", "H -2.625 1.955 -1.795", "H -1.016 3.657 -1.247", "H -0.530 2.044 -2.979", "H 3.803 -0.123 -1.159", "H 2.135 -0.085 -2.860", "H 2.255 -1.932 -1.348", "H 0.388 -3.053 1.638", "H 2.462 -1.819 1.563", "H 0.825 -1.331 3.259", "H -2.423 -1.440 -0.990", "H -0.503 -1.199 -2.457", "H -0.646 -3.097 -0.949", "H -1.348 1.120 2.828", "H -1.400 -0.344 1.310", "H 0.086 1.653 2.670", "H 1.920 2.276 1.344", "H -2.118 -2.942 -2.853", "H -2.832 0.222 1.141"], "saddle 4": ["Si 1.065 2.497 1.116", "O 1.321 1.131 0.198", "Si 1.975 -0.364 0.233", "Si 1.003 -1.853 -1.290", "O 2.036 -0.912 1.755", "Si 1.427 -1.635 3.108", "Si -1.892 -0.130 0.949", "F 3.531 -0.164 -0.193", "O -2.189 1.143 -1.875", "O -2.874 -0.954 -3.379", "O 0.298 1.878 -2.527", "H 2.179 3.442 0.865", "H 1.026 2.132 2.549", "H -0.214 3.097 0.687", "H 1.989 -2.153 -2.360", "H -0.219 -1.280 -1.896", "H 0.673 -3.109 -0.573", "H 0.715 -2.878 2.736", "H 2.575 -1.956 3.987", "H 0.507 -0.705 3.799", "H -0.826 -1.202 1.010", "H -3.071 -0.854 1.560", "H -1.463 0.773 2.082", "H -2.099 0.631 -0.663", "H -2.847 1.850 -1.790", "H -2.639 -0.153 -2.822", "H -2.132 -1.563 -3.245", "H -0.646 1.638 -2.299", "H 0.790 1.652 -1.721"]}, "notes_on_the_results": {"doubts": ["The structures' own method gives a barrier 36 kJ/mol higher, so ωB97M-V's own saddle may lie elsewhere."]}, "run_times": ["search by a learned potential (OrbMol-v2) plus a model of solvation (29 atoms): 736 s on 32 vCPUs (Intel Xeon).", "convergence of saddles, with the descents to their ends, by B3LYP-D4 in C-PCM water, in PySCF, 5 runs (29 atoms): 311 to 1,538 s each on 16 vCPUs (AMD EPYC, Intel Xeon).", "relaxation of the lowest candidates by B3LYP-D4 in C-PCM water, in PySCF, 5 runs (29 atoms): 511 to 762 s each on 16 vCPUs (AMD EPYC).", "vibrations by B3LYP-D4 in C-PCM water, in PySCF, 11 runs (29 atoms): 480 to 1,293 s each on 32 vCPUs (AMD EPYC, Intel Xeon).", "def2-TZVPD single points in PySCF, in four functionals in SMD water, and in ωB97M-V also in C-PCM and a vacuum, 11 runs (29 atoms): 539 to 922 s each on 8 vCPUs (AMD EPYC, Intel Xeon).", "search by a learned potential (OrbMol-v2) plus a model of solvation, 5 runs (10 to 29 atoms): 97 to 838 s each on 16 vCPUs (AMD EPYC, Intel Xeon).", "relaxed scan of a bond by B3LYP-D4 in C-PCM water, in PySCF (29 atoms): 252 s on 16 vCPUs (AMD EPYC).", "relaxation of the lowest candidates by B3LYP-D4 in C-PCM water, in PySCF, 2 runs (16 to 19 atoms): 238 to 257 s each on 8 vCPUs (AMD EPYC, Intel Xeon).", "vibrations by B3LYP-D4 in C-PCM water, in PySCF, 2 runs (16 to 19 atoms): 166 to 291 s each on 16 vCPUs (AMD EPYC).", "relaxation of the lowest candidates by B3LYP-D4 in C-PCM water, in PySCF, 3 runs (2 to 10 atoms): 12 to 149 s each on 4 vCPUs (AMD EPYC, Intel Xeon).", "vibrations by B3LYP-D4 in C-PCM water, in PySCF, 3 runs (2 to 10 atoms): 7 to 75 s each on 4 vCPUs (AMD EPYC, Intel Xeon).", "search by a learned potential (OrbMol-v2) plus a model of solvation, 2 runs (2 to 5 atoms): 11 to 16 s each on 4 vCPUs (AMD EPYC).", "def2-TZVPD single points in PySCF, in four functionals in SMD water, and in ωB97M-V also in C-PCM and a vacuum, 5 runs (2 to 19 atoms): 11 to 304 s each on 4 vCPUs (AMD EPYC, Intel Xeon)."]}